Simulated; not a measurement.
{"property": "formation energy and charge levels of a defect in a 2D semiconductor or insulator", "host": "monolayer HfSe₂ (1T)", "formula": "HfSe2", "defect": "Y on a site of Se", "symbol": "Y_Se", "series": ["Atoms on a site of Se, in monolayer HfSe₂, with what is put in changing", "Monolayers with Y on the site of an anion, with the host changing"], "method": "Plane-wave PAW DFT in our DFT code, on a free-standing monolayer that repeats only in its plane, with no symmetry and no vibrations. r²SCAN+rVV10 made 66 rough relaxations in a cell of 36 sites at one k-point, from different sites, remade bonds, random moves and net spins, and from the lowest neutral shapes among 120 relaxations in a learned potential. The search had no starts from the learned potential PET-MAD. In 3,051 other cases its starts gave a neutral form over 0.1 eV (4% of a typical gap) below the other first starts' in 1.0%, and such a form of another defect in 2.4%. That test covered only neutral states. r²SCAN+rVV10 relaxed the lowest few at each charge in the main cell of 108 sites at Γ, and HSE06, which has no dispersion here, relaxed the lowest few of those, and each charge's shape at the next. r²SCAN+rVV10 also tried HSE06's lowest. rev-vdW-DF2 relaxed only r²SCAN+rVV10's lowest, or failing that HSE06's. Each of these three functionals has its own lattice, which is held. Forces were brought under 0.025 eV/Å. The charges from −2 to +2 were tried. The screened hybrid is a single point on HSE06's structure. It is r²SCAN with a share of exact exchange that follows the sheet's calculated screening, from 8% at short range to 100% at long range. Spin–orbit coupling is only in the values that name it, which are single points with any moment along the normal. Each listed charge's lowest state in the main cell was tested by our DFT code's search for lower electronic states. A charged cell is corrected to a lone defect by our own form of the dielectric-slab correction (after Komsa and others, Phys. Rev. X 4, 031044), with r²SCAN+rVV10's static polarisabilities and the far atoms' potentials.", "lab_check_and_known_error": "This kind missed its lab check for levels, sites and ionisation energies, and passed it for the type of doping. The levels were measured by tunnelling in Mo and W dichalcogenides on substrates, while these sheets are free, and are themselves uncertain by 0.1 to 0.35 eV. With spin–orbit shifts added, HSE06's one-electron levels missed 21 measured depths by 0.30 eV on average (14% of the gap, against a mark of 10%), mostly by being shallower, and ordered 87% of clearly different pairs rightly. Its charge transition levels missed 12 by 0.29 eV (15%), the screened hybrid's by 0.27 (14%), and both ordered only 55% rightly. HSE06 had the measured type of doping in 24 of 26 cases, and the site, shape or spin in 10 of 14, some of them measured on thicker crystals, and two hosts' ionisation energies missed by 3% on average. Before doubtful measurements were set aside those were 25 of 29, 10 of 15 and, for three hosts, 6%. No formation energy was checked against a measurement. In r²SCAN+rVV10, and mostly in Mo and W dichalcogenides, a cell about twice as large moved formation energies and levels by 0.02 eV on average (under 1% of the mean energy or gap), though a shallow carrier's can move by 0.2. In that functional VASP repeated 49 formation energies to 0.02 eV on average (0.7% of their mean size), and 99 levels to under 0.01 eV (0.3% of the gap). In 59 cases from across this kind, a search with three times the starts found an HSE06 state that was over 0.1 eV lower (4% of a typical gap) at 10 of 195 charges, by up to 0.85 eV, though at none in a Mo or W dichalcogenide.", "definitions": "A defect counts as named while its guests stay near their sites and no other atom leaves its own by most of a bond. Other defects of the same atoms, such as swaps, weren't searched in full. Charge transition levels are thermodynamic, between the lowest shapes and spins found at each charge, and include the weakly screened energy of charging a sheet in vacuum. Of the band gaps, only the screened hybrid's and G₀W₀'s have that energy too, so a level just beyond another method's edge (a negative depth) can be inside a free sheet's gap. The screened hybrid's depths can be a few tenths of an eV too large, as its gap is mostly wider than G₀W₀'s and lacks spin–orbit coupling. A substrate or a dielectric would narrow the gap, and make donors and acceptors shallower. A carrier spreads over the cell if its mean weight on the outer half of the atoms is over 60% of that on all. A charge that is only such a carrier isn't counted, and a method that doesn't hold a charge has no value for its levels. A defect that is positive at mid-gap acts as a donor, and one that is negative as an acceptor, while a neutral one may still be a deep trap. There two charges are given where a level lies within 0.1 eV, and a neutral defect's spread carrier counts as given up. The screening length is 2π times the in-plane polarisability. One-electron levels are Kohn–Sham eigenvalues above that method's valence band, aligned by the far atoms with no charge correction. They're among the ten bands on either side of the last filled one, less those that spread over the cell. Without spin or spin–orbit coupling each holds two electrons. HSE06's solid reservoirs have r²SCAN+rVV10's cells, which are scaled to its own minimum unless they hold layers, chains or molecules. In a limit that is rich in one of the host's elements, the monolayer sets the other's, and no further compound is considered. A method in which the monolayer is unstable against its elements has no such limits. Heights count from the bent sheet, and nearest atoms are in Å from the defect's middle, with z along the normal. Moments are Hirshfeld's. A small v is a vacancy.", "notes": ["Y_Se(+1) ended with another shape in rev-vdW-DF2 than it started with.", "Y_Se(0) has another spin within 0.05 eV in HSE06, so its spin is undecided.", "At the charge -2, r²SCAN+rVV10 didn't hold a further electron at the defect.", "The charge +3 wasn't tried, and may be stable too."], "host_values": {"lattice_constants_Å": {"HSE06": [3.771], "r²SCAN+rVV10": [3.755], "rev-vdW-DF2": [3.75]}, "bonds_in_HSE06_Å": {"Hf–Se": [2.68]}, "band_gap_eV": {"HSE06": 1.36, "screened hybrid": 2.06, "r²SCAN+rVV10": 0.95, "rev-vdW-DF2": 0.57, "r²SCAN+rVV10 with spin–orbit coupling": 0.78, "G₀W₀ from r²SCAN, on HSE06's structure": 2.03}, "valence_band_from_the_vacuum_eV": {"HSE06": -6.14, "screened hybrid": -6.49, "r²SCAN+rVV10": -5.9, "rev-vdW-DF2": -5.69, "r²SCAN+rVV10 with spin–orbit coupling": -5.71}, "static_screening_length_in_r²SCAN+rVV10_Å": 133.8, "formation_energy_eV_per_formula_unit": {"HSE06": -4.65, "r²SCAN+rVV10": -4.4, "rev-vdW-DF2": -3.82}}, "formation_energy_when_neutral_eV": {"caution": "Some of these results are doubtful; see the notes after them.", "from hcp Y and solid Se (P3_121)": {"HSE06": 3.53, "r²SCAN+rVV10": 3.33, "rev-vdW-DF2": 2.68}, "on the two limits": "They are lower bounds, since a guest's own compounds with the host's elements may form first, which can raise them by several eV.", "Hf-rich, with Y from hcp Y": {"HSE06": 1.21, "r²SCAN+rVV10": 1.12, "rev-vdW-DF2": 0.77}, "Se-rich, with Y from hcp Y": {"HSE06": 3.53, "r²SCAN+rVV10": 3.33, "rev-vdW-DF2": 2.68}, "notes_on_the_results": {"caution": ["The defect overlaps its images, so this value depends on the cell's size. In r²SCAN+rVV10 it moves by +0.25 eV from Γ to the zone's boundary. In r²SCAN+rVV10 and rev-vdW-DF2 a carrier spreads over the cell, unlike in HSE06."]}}, "charge_with_the_Fermi_level_at_mid_gap": {"HSE06": "+2 or +1", "screened hybrid": "+2 or +1", "r²SCAN+rVV10": "+2 or +1", "rev-vdW-DF2": "+1"}, "charges_stable_within_the_gap": {"HSE06": [2, 1, 0], "screened hybrid": [2, 1, 0, -1]}, "charge_transition_levels": [{"transition": "(+2/+1)", "caution": "Some of these results are doubtful; see the notes after them.", "from_the_vacuum_eV": {"HSE06": -5.37, "screened hybrid": -5.38, "r²SCAN+rVV10": -5.47, "rev-vdW-DF2": -5.64, "r²SCAN+rVV10 with spin–orbit coupling": -5.46}, "above_the_valence_band_eV": {"HSE06": 0.77, "screened hybrid": 1.11, "r²SCAN+rVV10": 0.42, "rev-vdW-DF2": 0.05, "r²SCAN+rVV10 with spin–orbit coupling": 0.26}, "below_the_conduction_band_eV": {"HSE06": 0.59, "screened hybrid": 0.94, "r²SCAN+rVV10": 0.53, "rev-vdW-DF2": 0.51, "r²SCAN+rVV10 with spin–orbit coupling": 0.53}, "notes_on_the_results": {"caution": ["In r²SCAN+rVV10, rev-vdW-DF2 and r²SCAN+rVV10 with spin–orbit coupling a carrier spreads over the cell, unlike in HSE06."]}}, {"transition": "(+1/0)", "caution": "Some of these results are doubtful; see the notes after them.", "from_the_vacuum_eV": {"HSE06": -5.03, "screened hybrid": -5.05, "r²SCAN+rVV10": -5.13, "rev-vdW-DF2": -5.3, "r²SCAN+rVV10 with spin–orbit coupling": -5.11}, "above_the_valence_band_eV": {"HSE06": 1.11, "screened hybrid": 1.44, "r²SCAN+rVV10": 0.77, "rev-vdW-DF2": 0.39, "r²SCAN+rVV10 with spin–orbit coupling": 0.6}, "below_the_conduction_band_eV": {"HSE06": 0.26, "screened hybrid": 0.61, "r²SCAN+rVV10": 0.18, "rev-vdW-DF2": 0.17, "r²SCAN+rVV10 with spin–orbit coupling": 0.18}, "notes_on_the_results": {"caution": ["In r²SCAN+rVV10, rev-vdW-DF2 and r²SCAN+rVV10 with spin–orbit coupling a carrier spreads over the cell, unlike in HSE06."]}}, {"transition": "(0/-1)", "caution": "Some of these results are doubtful; see the notes after them.", "from_the_vacuum_eV": {"HSE06": -4.7, "screened hybrid": -4.72}, "above_the_valence_band_eV": {"HSE06": 1.43, "screened hybrid": 1.77}, "below_the_conduction_band_eV": {"HSE06": -0.07, "screened hybrid": 0.28}, "notes_on_the_results": {"caution": ["The defect overlaps its images, so this value depends on the cell's size."]}}], "agreement_of_the_methods": "HSE06, r²SCAN+rVV10 and rev-vdW-DF2 agree on the sign of the formation energy from the elements, and span 0.85 eV, or 24% of the largest. HSE06, screened hybrid, r²SCAN+rVV10 and rev-vdW-DF2 agree on its charge at mid-gap, though a level lies close to there. From the vacuum, the 4 functionals' (+2/+1) levels span 0.27 eV, or 20% of HSE06's gap. From the vacuum, the 4 functionals' (+1/0) levels span 0.27 eV, or 20% of HSE06's gap. From the vacuum, the 2 functionals' (0/-1) levels span 0.02 eV, or 1% of HSE06's gap.", "states": [{"charge": 2, "method": "HSE06", "net_spin_μB": 1, "structure": "One Y lies 0.82 Å outwards and 1.23 Å sideways from a site of Se, with 2 Se at 2.74 Å and 4 Hf at 3.31, 3.33, 4.00 and 4.37 Å. The sheet bends by 0.4 Å across the cell.", "largest_moments_μB": ["Y 0.37", "Hf 0.17", "Hf 0.16"], "Bader_charges_e": ["Y +1.35"], "one_electron_levels_in_the_gap_eV": {"HSE06": ["0.04: up, filled, 41% on Se, 35% on Hf, 24% on Y", "0.79: up, filled, 39% on Hf, 30% on Se, 30% on Y", "0.25: down, filled, 42% on Hf, 31% on Se, 27% on Y"], "r²SCAN+rVV10 with spin–orbit coupling": ["0.01: filled", "0.43: filled"]}, "charge_correction_eV": 2.06, "nearest_atoms": ["Y 0.54 -0.29 2.05", "Se 3.08 0.30 1.24", "Se 1.26 -2.82 1.26", "Hf -2.57 1.46 -0.46", "Hf -0.57 -1.91 -0.64", "Hf 1.36 1.42 -0.66", "Se 1.25 3.33 1.24", "Se -2.29 -2.79 1.24", "Se -2.36 3.40 1.31", "Se -4.15 0.31 1.30", "Hf 3.29 -1.92 -0.36", "Se -2.51 -0.76 -1.93", "Se -0.61 2.52 -1.93"], "next_states_found": [{"higher_by_eV": {"HSE06": 0.42}, "net_spin_μB": 3, "structure": "One Y lies 0.67 Å outwards and 1.15 Å sideways from a site of Se, with 2 Se at 2.77 Å and 4 Hf at 3.25 (×2), 3.98 and 4.25 Å. The sheet bends by 0.4 Å across the cell."}]}, {"charge": 1, "method": "HSE06", "net_spin_μB": 2, "structure": "One Y lies 0.78 Å outwards and 1.22 Å sideways from a site of Se, with 2 Se at 2.74 Å and 4 Hf at 3.26 (×2), 3.94 and 4.30 Å. The sheet bends by 0.3 Å across the cell.", "largest_moments_μB": ["Y 0.46", "Hf 0.24", "Hf 0.24", "Hf 0.10", "Hf 0.10", "Hf 0.10", "Hf 0.05"], "Bader_charges_e": ["Y +1.30"], "one_electron_levels_in_the_gap_eV": {"HSE06": ["0.73: up, filled, 40% on Hf, 30% on Se, 30% on Y", "1.10: up, filled, 55% on Hf, 37% on Se, 8% on Y", "0.25: down, filled, 43% on Hf, 31% on Se, 27% on Y"], "r²SCAN+rVV10 with spin–orbit coupling": ["0.37: filled"]}, "charge_correction_eV": 0.6, "nearest_atoms": ["Y 0.53 -0.30 2.03", "Se 3.09 0.31 1.28", "Se 1.27 -2.84 1.29", "Hf -2.53 1.46 -0.43", "Hf -0.53 -1.89 -0.63", "Hf 1.37 1.40 -0.63", "Se 1.27 3.34 1.26", "Se -2.27 -2.78 1.26", "Se -2.34 3.41 1.33", "Se -4.14 0.31 1.32", "Hf 3.26 -1.89 -0.33", "Se -0.59 2.53 -1.91", "Se -2.49 -0.75 -1.92"]}, {"charge": 0, "method": "HSE06", "net_spin_μB": 3, "structure": "One Y lies 0.75 Å outwards and 1.15 Å sideways from a site of Se, with 2 Se at 2.77 Å and 4 Hf at 3.19 (×2), 3.95 and 4.13 Å. The sheet bends by 0.3 Å across the cell.", "largest_moments_μB": ["Y 0.59", "Hf 0.38", "Hf 0.38", "Hf 0.14", "Hf 0.14", "Hf 0.13", "Hf 0.09"], "Bader_charges_e": ["Y +1.22"], "one_electron_levels_in_the_gap_eV": {"HSE06": ["0.65: up, filled, 42% on Hf, 29% on Se, 29% on Y", "0.89: up, filled, 48% on Hf, 34% on Se, 18% on Y", "1.13: up, filled, 58% on Hf, 38% on Se", "0.28: down, filled, 45% on Hf, 29% on Se, 26% on Y"], "r²SCAN+rVV10 with spin–orbit coupling": ["0.33: filled"]}, "nearest_atoms": ["Y 0.50 -0.29 2.00", "Se 1.30 -2.86 1.31", "Se 3.12 0.31 1.31", "Hf -2.41 1.40 -0.40", "Hf 1.37 1.34 -0.59", "Hf -0.47 -1.85 -0.60", "Se -2.22 -2.78 1.27", "Se 1.30 3.33 1.28", "Se -4.09 0.30 1.34", "Se -2.30 3.40 1.34", "Hf 3.28 -1.89 -0.29"], "next_states_found": [{"higher_by_eV": {"HSE06": 0.01}, "net_spin_μB": 1, "structure": "One Y lies 0.77 Å outwards and 1.24 Å sideways from a site of Se, with 2 Se at 2.75 Å and 4 Hf at 3.18 (×2), 3.84 and 4.27 Å. The sheet bends by 0.3 Å across the cell."}]}, {"charge": -1, "method": "HSE06", "net_spin_μB": 2, "structure": "One Y lies 0.76 Å outwards and 1.23 Å sideways from a site of Se, with 2 Se at 2.76 Å and 4 Hf at 3.12 (×2), 3.80 and 4.17 Å. The sheet bends by 0.3 Å across the cell.", "largest_moments_μB": ["Y 0.42", "Hf 0.30", "Hf 0.30", "Hf 0.08", "Hf 0.08", "Hf 0.08", "Hf 0.05"], "Bader_charges_e": ["Y +1.17"], "one_electron_levels_in_the_gap_eV": {"HSE06": ["0.69: up, filled, 45% on Hf, 28% on Y, 27% on Se", "0.86: up, filled, 52% on Hf, 34% on Se, 15% on Y", "1.10: up, filled, 58% on Hf, 37% on Se, 5% on Y", "0.17: down, filled, 45% on Hf, 29% on Se, 26% on Y", "1.00: down, filled, 53% on Hf, 34% on Se, 12% on Y"]}, "charge_correction_eV": 0.29, "nearest_atoms": ["Y 0.53 -0.31 2.06", "Se 1.27 -2.88 1.39", "Se 3.13 0.34 1.39", "Hf -2.42 1.40 -0.34", "Hf 1.31 1.27 -0.52", "Hf -0.44 -1.77 -0.52", "Se 1.28 3.35 1.33", "Se -2.26 -2.79 1.32", "Se -2.34 3.43 1.39", "Se -4.14 0.32 1.39", "Hf 3.14 -1.81 -0.25", "Se -0.58 2.55 -1.87", "Se -2.50 -0.78 -1.87"], "next_states_found": [{"higher_by_eV": {"HSE06": 0.05}, "net_spin_μB": 0, "structure": "One Y lies 0.78 Å outwards and 1.28 Å sideways from a site of Se, with 2 Se at 2.73 Å and 4 Hf at 3.18 (×2), 3.81 and 4.29 Å. The sheet bends by 0.3 Å across the cell."}]}], "run_times": ["r²SCAN+rVV10 single point in our DFT code (36 atoms): 17 s on 4 vCPUs (AMD EPYC).", "r²SCAN+rVV10 rough relaxations of the search, up to eight in turn, in our DFT code, 17 runs (36 atoms): 102 to 7,408 s each on 4 vCPUs (AMD EPYC 9755).", "relaxations with a learned potential, and not DFT (36 atoms): 2 s on one shared H100.", "r²SCAN+rVV10 single point in our DFT code, 5 runs (108 atoms): 53 to 359 s each on 16 vCPUs (AMD EPYC, AMD EPYC 9755).", "r²SCAN+rVV10 relaxation in our DFT code, 10 runs (108 atoms): 251 to 1,043 s each on 16 vCPUs (AMD EPYC 9755).", "HSE06 single point in our DFT code (108 atoms): 14 s on one H200.", "HSE06 relaxation in our DFT code, 11 runs (108 atoms): 22 to 55 s each on one H100.", "HSE06 search for a lower electronic state in our DFT code, 5 runs (108 atoms): 48 to 313 s each on one H100.", "r²SCAN+rVV10 search for a lower electronic state in our DFT code, 4 runs (108 atoms): 940 to 3,652 s each on 16 vCPUs (AMD EPYC 9755, AMD EPYC 9845).", "screened hybrid single point in our DFT code (108 atoms): 35 s on one H200.", "screened hybrid single point with a search for a lower electronic state in our DFT code, 4 runs (108 atoms): 163 to 188 s each on one H100.", "rev-vdW-DF2 single point in our DFT code (108 atoms): 38 s on 16 vCPUs (AMD EPYC).", "rev-vdW-DF2 relaxation with a search for a lower electronic state in our DFT code, 4 runs (108 atoms): 477 to 951 s each on 16 vCPUs (AMD EPYC 9755, AMD EPYC 9845, Intel Xeon 6975P-C).", "r²SCAN+rVV10 spin–orbit single point in our DFT code (108 atoms): 21 s on one H100.", "r²SCAN+rVV10 spin–orbit single point with a search for a lower electronic state in our DFT code, 3 runs (108 atoms): 68 to 77 s each on one H100."]}